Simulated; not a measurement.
{"formula": "K2WO4", "space_group": "C2/m", "property": "effective masses", "method": {"name": "r²SCAN without spin–orbit coupling or phonons, as the bare bands' conductivity masses, averaged over each edge's carriers at 300 K", "program": "The DFT code and BoltzTraP2 26.3.1", "known_error": "We have no test on bands as narrow as its holes', whose masses depend strongly on the functional, and whose real carriers often hop as small polarons, while in our tests the electrons' masses of 12 semiconductors were 8% off HSE06's."}, "notes": ["A carrier's mass is the harmonic mean over directions.", "The distance to the next band is the least at one k-point, among the states within 0.1 eV of the edge.", "A density-of-states mass gives the effective density of states at 300 K, and can lie under the conductivity mass where a band isn't parabolic.", "Coordinates of k are in the reciprocal axes of the conventional cell.", "The remaining notes are on the crystal's structure and ground state.", "In a wide-gap oxide of Ti, V, Nb, Ta, Mo or W, the gap in r²SCAN is typically 0 to 15% below the measured edge of absorption, by our tests."], "values": {"electron_mass_mₑ": 0.62, "electron_masses_by_direction_mₑ": {"along b": 0.54, "at 7° from the normal to the bc plane": 0.61, "at 7° from c": 0.74}, "electron_density_of_states_mass_mₑ": 0.61, "effective_density_of_conduction_states_at_300_K_per_cm3": 1.2e+19, "conduction_bottom_at": "Γ", "distance_to_the_next_conduction_band_eV": 0.25, "hole_mass_mₑ": 4.0, "hole_masses_by_direction_mₑ": {"at 24° from [101]": 3.2, "at 6° from [10−1]": 3.9, "along b": 5.6}, "hole_density_of_states_mass_mₑ": 3.6, "effective_density_of_valence_states_at_300_K_per_cm3": 1.7e+20, "valence_top_at": "zone-boundary point k = (1, 0, −0.5)", "distance_to_the_next_valence_band_eV": 0.11}, "structure": {"cell": {"a": 12.377, "b": 6.088, "c": 7.536, "beta": 115.78}, "sites": [["K", "4i", 0.0084, 0, 0.2337], ["K", "4i", 0.3448, 0, 0.2528], ["W", "4i", 0.3244, 0, 0.774], ["O", "4i", 0.1674, 0, 0.6158], ["O", "4i", 0.4125, 0, 0.6394], ["O", "8j", 0.1424, 0.2615, 0.0749]], "relaxed_in": "r²SCAN", "starting_structure": "a measured one from the Crystallography Open Database"}, "ground_state": {"method": "r²SCAN", "program": "dft", "energy_above_hull_meV_per_atom": 0, "magnetic_order": "none"}, "run_times": {"this_property": ["r²SCAN single point with band energies, 5 runs (14 atoms, 36 k-points): from 6 s (bands at 60 k-points) to 16 s (bands at 320 k-points) on 16 vCPUs (AMD EPYC), summing to 59 s.", "BoltzTraP2, band interpolation and Boltzmann transport (14 atoms, 9 bands, 478 irreducible k-points): 8 s on 4 vCPUs (AMD EPYC).", "Together these used 16 vCPU-minutes."]}}